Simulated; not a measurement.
{"formula": "Ba3YB9O18", "space_group": "P6_3/m", "property": "infrared spectrum", "method": {"name": "r²SCAN, from the harmonic vibrations at Γ and the Born charges", "program": "dft", "known_error": "In our tests of r²SCAN on 200 measured infrared and Raman lines of 41 crystals, half of the frequencies were within 1.6% and nine in ten within 7%, soft ones worst, but no intensity was compared with a measurement."}, "notes": ["By symmetry, the optical modes are 16Ag + 13E1g + 17E2g, seen in Raman spectra alone; 14Au + 17E1u, seen in infrared spectra alone; and 14Bg + 17Bu + 14E2u, seen in neither.", "Only a few kinds of bond are examined in naming a mode's motion, so it may also stretch others.", "The lines are at their harmonic, transverse frequencies, and a negative one is imaginary. Stability away from Γ wasn't calculated. Intensities are areas, averaged over directions and for a mole of the formula as it's written. A relative one has the largest as 100, and is null where symmetry forbids the line. Brackets give the direction of the field that is absorbed. Only the main shares of the kinetic energy are given.", "The remaining notes are on the crystal's structure and ground state.", "The gap in r²SCAN is typically 20 to 30% too narrow, by our tests."], "caution": "Some of these results are doubtful; see the notes after them.", "structure": {"cell": {"a": 7.215, "c": 16.859}, "sites": [["Ba", "2a", 0, 0, 0.25], ["Ba", "4f", "1/3", "2/3", 0.1303], ["Y", "2b", 0, 0, 0], ["B", "6h", 0.4951, 0.1165, 0.25], ["B", "12i", 0.1647, 0.4495, 0.5824], ["O", "6h", 0.0814, 0.4143, 0.25], ["O", "6h", 0.458, 0.2905, 0.25], ["O", "12i", 0.0042, 0.2495, 0.5828], ["O", "12i", 0.1234, 0.62, 0.5816]], "relaxed_in": "r²SCAN", "starting_structure": "a measured one from the Crystallography Open Database"}, "values": {"infrared_active_lines": 31, "strongest_line_cm-1": null, "as_calculated_for_the_unstable_structure": {"strongest_line_cm-1": 1406, "its_intensity_km_per_mol": 9871, "total_intensity_km_per_mol": 25540, "highest_polar_longitudinal_frequency_cm-1": 1524, "lines": [{"frequency_cm-1": -38, "symmetry": "Au (∥ c)", "relative_intensity": 1, "raman_active": false, "kinetic_energy": "Ba 81%, O 15%"}, {"frequency_cm-1": 32, "symmetry": "Bg", "relative_intensity": null, "raman_active": false, "kinetic_energy": "Ba 97%"}, {"frequency_cm-1": 40, "symmetry": "E2g", "relative_intensity": null, "raman_active": true, "kinetic_energy": "Ba 67%, O 25%"}, {"frequency_cm-1": 42, "symmetry": "E2u", "relative_intensity": null, "raman_active": false, "kinetic_energy": "O 37%, Ba 33%, Y 18%"}, {"frequency_cm-1": 63, "symmetry": "Bg", "relative_intensity": null, "raman_active": false, "kinetic_energy": "Ba 77%, O 18%"}, {"frequency_cm-1": 66, "symmetry": "E1g", "relative_intensity": null, "raman_active": true, "kinetic_energy": "Ba 61%, O 31%"}, {"frequency_cm-1": 74, "symmetry": "E1u (⊥ c)", "relative_intensity": 0, "raman_active": false, "kinetic_energy": "Ba 42%, O 37%"}, {"frequency_cm-1": 83, "symmetry": "E2g", "relative_intensity": null, "raman_active": true, "kinetic_energy": "Ba 48%, O 42%"}, {"frequency_cm-1": 85, "symmetry": "Bu", "relative_intensity": null, "raman_active": false, "kinetic_energy": "O 44%, Y 25%, Ba 17%", "motion": "shifts B₃O₆ groups"}, {"frequency_cm-1": 91, "symmetry": "Au (∥ c)", "relative_intensity": 1, "raman_active": false, "kinetic_energy": "Ba 63%, O 23%"}, {"frequency_cm-1": 93, "symmetry": "E2u", "relative_intensity": null, "raman_active": false, "kinetic_energy": "O 55%, Ba 33%"}, {"frequency_cm-1": 107, "symmetry": "E1g", "relative_intensity": null, "raman_active": true, "kinetic_energy": "O 54%, Ba 35%"}, {"frequency_cm-1": 107, "symmetry": "E2u", "relative_intensity": null, "raman_active": false, "kinetic_energy": "O 39%, Ba 31%, Y 24%"}, {"frequency_cm-1": 108, "symmetry": "E1u (⊥ c)", "relative_intensity": 2, "raman_active": false, "kinetic_energy": "Ba 73%, O 22%"}, {"frequency_cm-1": 112, "symmetry": "E1u (⊥ c)", "relative_intensity": 0, "raman_active": false, "kinetic_energy": "O 55%, Y 26%"}, {"frequency_cm-1": 118, "symmetry": "Ag", "relative_intensity": null, "raman_active": true, "kinetic_energy": "Ba 94%"}, {"frequency_cm-1": 118, "symmetry": "E2g", "relative_intensity": null, "raman_active": true, "kinetic_energy": "Ba 56%, O 35%"}, {"frequency_cm-1": 126, "symmetry": "Bu", "relative_intensity": null, "raman_active": false, "kinetic_energy": "Ba 79%"}, {"frequency_cm-1": 138, "symmetry": "Bg", "relative_intensity": null, "raman_active": false, "kinetic_energy": "O 60%, B 24%, Ba 16%", "motion": "shifts B₃O₆ groups"}, {"frequency_cm-1": 147, "symmetry": "Ag", "relative_intensity": null, "raman_active": true, "kinetic_energy": "O 70%, B 27%", "motion": "shifts B₃O₆ groups"}, {"frequency_cm-1": 151, "symmetry": "Au (∥ c)", "relative_intensity": 0, "raman_active": false, "kinetic_energy": "Y 47%, O 44%"}, {"frequency_cm-1": 153, "symmetry": "Bu", "relative_intensity": null, "raman_active": false, "kinetic_energy": "O 58%, Y 31%"}, {"frequency_cm-1": 157, "symmetry": "E1u (⊥ c)", "relative_intensity": 5, "raman_active": false, "kinetic_energy": "O 56%, Ba 27%, B 17%", "motion": "shifts B₃O₆ groups"}, {"frequency_cm-1": 157, "symmetry": "E2g", "relative_intensity": null, "raman_active": true, "kinetic_energy": "O 56%, Ba 27%, B 17%", "motion": "shifts B₃O₆ groups"}, {"frequency_cm-1": 161, "symmetry": "E1g", "relative_intensity": null, "raman_active": true, "kinetic_energy": "O 88%"}, {"frequency_cm-1": 169, "symmetry": "Au (∥ c)", "relative_intensity": 0, "raman_active": false, "kinetic_energy": "O 74%, B 24%", "motion": "shifts B₃O₆ groups"}, {"frequency_cm-1": 172, "symmetry": "E2u", "relative_intensity": null, "raman_active": false, "kinetic_energy": "O 83%"}, {"frequency_cm-1": 174, "symmetry": "Bg", "relative_intensity": null, "raman_active": false, "kinetic_energy": "O 75%, B 24%", "motion": "shifts B₃O₆ groups"}, {"frequency_cm-1": 175, "symmetry": "E1g", "relative_intensity": null, "raman_active": true, "kinetic_energy": "O 90%", "motion": "bends B₃O₆ groups"}, {"frequency_cm-1": 177, "symmetry": "E2g", "relative_intensity": null, "raman_active": true, "kinetic_energy": "O 90%", "motion": "bends B₃O₆ groups"}, {"frequency_cm-1": 179, "symmetry": "E2u", "relative_intensity": null, "raman_active": false, "kinetic_energy": "O 78%, Y 19%", "motion": "bends B₃O₆ groups"}, {"frequency_cm-1": 179, "symmetry": "Bu", "relative_intensity": null, "raman_active": false, "kinetic_energy": "O 84%"}, {"frequency_cm-1": 179, "symmetry": "Au (∥ c)", "relative_intensity": 0, "raman_active": false, "kinetic_energy": "O 84%"}, {"frequency_cm-1": 184, "symmetry": "Ag", "relative_intensity": null, "raman_active": true, "kinetic_energy": "O 89%", "motion": "turns B₃O₆ groups"}, {"frequency_cm-1": 188, "symmetry": "E1u (⊥ c)", "relative_intensity": 3, "raman_active": false, "kinetic_energy": "O 72%, Y 24%", "motion": "bends B₃O₆ groups"}, {"frequency_cm-1": 189, "symmetry": "Bg", "relative_intensity": null, "raman_active": false, "kinetic_energy": "O 86%", "motion": "turns B₃O₆ groups"}, {"frequency_cm-1": 219, "symmetry": "Bu", "relative_intensity": null, "raman_active": false, "kinetic_energy": "O 82%", "motion": "turns B₃O₆ groups"}, {"frequency_cm-1": 221, "symmetry": "Ag", "relative_intensity": null, "raman_active": true, "kinetic_energy": "O 83%", "motion": "turns B₃O₆ groups"}, {"frequency_cm-1": 221, "symmetry": "E1g", "relative_intensity": null, "raman_active": true, "kinetic_energy": "O 89%", "motion": "turns B₃O₆ groups"}, {"frequency_cm-1": 225, "symmetry": "E2u", "relative_intensity": null, "raman_active": false, "kinetic_energy": "O 83%"}, {"frequency_cm-1": 241, "symmetry": "E2g", "relative_intensity": null, "raman_active": true, "kinetic_energy": "O 88%"}, {"frequency_cm-1": 251, "symmetry": "E1g", "relative_intensity": null, "raman_active": true, "kinetic_energy": "O 93%"}, {"frequency_cm-1": 256, "symmetry": "E1u (⊥ c)", "relative_intensity": 5, "raman_active": false, "kinetic_energy": "O 67%, Y 26%"}, {"frequency_cm-1": 262, "symmetry": "E2u", "relative_intensity": null, "raman_active": false, "kinetic_energy": "O 74%, Y 19%"}, {"frequency_cm-1": 270, "symmetry": "Au (∥ c)", "relative_intensity": 4, "raman_active": false, "kinetic_energy": "O 92%", "motion": "bends B₃O₆ groups"}, {"frequency_cm-1": 291, "symmetry": "Bg", "relative_intensity": null, "raman_active": false, "kinetic_energy": "O 90%", "motion": "bends B₃O₆ groups"}, {"frequency_cm-1": 328, "symmetry": "Au (∥ c)", "relative_intensity": 2, "raman_active": false, "kinetic_energy": "O 65%, Y 28%", "motion": "stretches Y–O"}, {"frequency_cm-1": 337, "symmetry": "Bg", "relative_intensity": null, "raman_active": false, "kinetic_energy": "O 89%"}, {"frequency_cm-1": 337, "symmetry": "Ag", "relative_intensity": null, "raman_active": true, "kinetic_energy": "O 89%"}, {"frequency_cm-1": 352, "symmetry": "Bu", "relative_intensity": null, "raman_active": false, "kinetic_energy": "O 60%, Y 32%", "motion": "stretches Y–O"}, {"frequency_cm-1": 399, "symmetry": "E1u (⊥ c)", "relative_intensity": 4, "raman_active": false, "kinetic_energy": "O 97%", "motion": "bends B₃O₆ groups"}, {"frequency_cm-1": 400, "symmetry": "E2g", "relative_intensity": null, "raman_active": true, "kinetic_energy": "O 98%", "motion": "bends B₃O₆ groups"}, {"frequency_cm-1": 404, "symmetry": "E2u", "relative_intensity": null, "raman_active": false, "kinetic_energy": "O 95%", "motion": "bends B₃O₆ groups"}, {"frequency_cm-1": 406, "symmetry": "E1u (⊥ c)", "relative_intensity": 2, "raman_active": false, "kinetic_energy": "O 96%", "motion": "bends B₃O₆ groups"}, {"frequency_cm-1": 412, "symmetry": "E1g", "relative_intensity": null, "raman_active": true, "kinetic_energy": "O 97%", "motion": "bends B₃O₆ groups"}, {"frequency_cm-1": 412, "symmetry": "E2g", "relative_intensity": null, "raman_active": true, "kinetic_energy": "O 97%", "motion": "bends B₃O₆ groups"}, {"frequency_cm-1": 484, "symmetry": "E1u (⊥ c)", "relative_intensity": 0, "raman_active": false, "kinetic_energy": "O 79%, B 21%", "motion": "bends B₃O₆ groups"}, {"frequency_cm-1": 484, "symmetry": "E2g", "relative_intensity": null, "raman_active": true, "kinetic_energy": "O 79%, B 21%", "motion": "bends B₃O₆ groups"}, {"frequency_cm-1": 498, "symmetry": "E2u", "relative_intensity": null, "raman_active": false, "kinetic_energy": "O 78%, B 20%", "motion": "bends B₃O₆ groups"}, {"frequency_cm-1": 499, "symmetry": "E1u (⊥ c)", "relative_intensity": 0, "raman_active": false, "kinetic_energy": "O 78%, B 20%", "motion": "bends B₃O₆ groups"}, {"frequency_cm-1": 500, "symmetry": "E1g", "relative_intensity": null, "raman_active": true, "kinetic_energy": "O 79%, B 21%", "motion": "bends B₃O₆ groups"}, {"frequency_cm-1": 501, "symmetry": "E2g", "relative_intensity": null, "raman_active": true, "kinetic_energy": "O 79%, B 21%", "motion": "bends B₃O₆ groups"}, {"frequency_cm-1": 596, "symmetry": "Bu", "relative_intensity": null, "raman_active": false, "kinetic_energy": "O 67%, B 33%", "motion": "bends B₃O₆ groups"}, {"frequency_cm-1": 598, "symmetry": "Au (∥ c)", "relative_intensity": 0, "raman_active": false, "kinetic_energy": "O 67%, B 33%", "motion": "bends B₃O₆ groups"}, {"frequency_cm-1": 599, "symmetry": "Ag", "relative_intensity": null, "raman_active": true, "kinetic_energy": "O 68%, B 32%", "motion": "bends B₃O₆ groups"}, {"frequency_cm-1": 601, "symmetry": "Bg", "relative_intensity": null, "raman_active": false, "kinetic_energy": "O 69%, B 31%", "motion": "bends B₃O₆ groups"}, {"frequency_cm-1": 611, "symmetry": "Bu", "relative_intensity": null, "raman_active": false, "kinetic_energy": "O 70%, B 30%", "motion": "bends B₃O₆ groups"}, {"frequency_cm-1": 611, "symmetry": "Ag", "relative_intensity": null, "raman_active": true, "kinetic_energy": "O 70%, B 30%", "motion": "bends B₃O₆ groups"}, {"frequency_cm-1": 637, "symmetry": "Ag", "relative_intensity": null, "raman_active": true, "kinetic_energy": "O 73%, B 27%", "motion": "bends B₃O₆ groups"}, {"frequency_cm-1": 637, "symmetry": "Bu", "relative_intensity": null, "raman_active": false, "kinetic_energy": "O 73%, B 27%", "motion": "bends B₃O₆ groups"}, {"frequency_cm-1": 655, "symmetry": "Au (∥ c)", "relative_intensity": 0, "raman_active": false, "kinetic_energy": "O 70%, B 29%", "motion": "bends B₃O₆ groups"}, {"frequency_cm-1": 656, "symmetry": "Bu", "relative_intensity": null, "raman_active": false, "kinetic_energy": "O 72%, B 27%", "motion": "bends B₃O₆ groups"}, {"frequency_cm-1": 662, "symmetry": "E2u", "relative_intensity": null, "raman_active": false, "kinetic_energy": "B 86%", "motion": "bends B₃O₆ groups"}, {"frequency_cm-1": 663, "symmetry": "E1g", "relative_intensity": null, "raman_active": true, "kinetic_energy": "B 86%", "motion": "bends B₃O₆ groups"}, {"frequency_cm-1": 663, "symmetry": "Bg", "relative_intensity": null, "raman_active": false, "kinetic_energy": "O 72%, B 28%", "motion": "bends B₃O₆ groups"}, {"frequency_cm-1": 664, "symmetry": "Ag", "relative_intensity": null, "raman_active": true, "kinetic_energy": "O 72%, B 28%", "motion": "bends B₃O₆ groups"}, {"frequency_cm-1": 680, "symmetry": "Au (∥ c)", "relative_intensity": 16, "raman_active": false, "kinetic_energy": "B 68%, O 31%", "motion": "bends B₃O₆ groups"}, {"frequency_cm-1": 684, "symmetry": "E1u (⊥ c)", "relative_intensity": 0, "raman_active": false, "kinetic_energy": "B 84%, O 16%", "motion": "bends B₃O₆ groups"}, {"frequency_cm-1": 685, "symmetry": "E2g", "relative_intensity": null, "raman_active": true, "kinetic_energy": "B 84%, O 16%", "motion": "bends B₃O₆ groups"}, {"frequency_cm-1": 699, "symmetry": "E2u", "relative_intensity": null, "raman_active": false, "kinetic_energy": "B 83%, O 17%", "motion": "bends B₃O₆ groups"}, {"frequency_cm-1": 700, "symmetry": "E1g", "relative_intensity": null, "raman_active": true, "kinetic_energy": "B 83%, O 17%", "motion": "bends B₃O₆ groups"}, {"frequency_cm-1": 735, "symmetry": "Bg", "relative_intensity": null, "raman_active": false, "kinetic_energy": "B 65%, O 34%", "motion": "bends B₃O₆ groups"}, {"frequency_cm-1": 743, "symmetry": "Ag", "relative_intensity": null, "raman_active": true, "kinetic_energy": "B 67%, O 33%", "motion": "bends B₃O₆ groups"}, {"frequency_cm-1": 753, "symmetry": "Bg", "relative_intensity": null, "raman_active": false, "kinetic_energy": "B 69%, O 31%", "motion": "bends B₃O₆ groups"}, {"frequency_cm-1": 758, "symmetry": "Au (∥ c)", "relative_intensity": 0, "raman_active": false, "kinetic_energy": "B 69%, O 31%", "motion": "bends B₃O₆ groups"}, {"frequency_cm-1": 759, "symmetry": "Bu", "relative_intensity": null, "raman_active": false, "kinetic_energy": "B 64%, O 36%", "motion": "bends B₃O₆ groups"}, {"frequency_cm-1": 781, "symmetry": "Ag", "relative_intensity": null, "raman_active": true, "kinetic_energy": "O 100%", "motion": "stretches B–O symmetrically"}, {"frequency_cm-1": 781, "symmetry": "Bu", "relative_intensity": null, "raman_active": false, "kinetic_energy": "O 98%"}, {"frequency_cm-1": 781, "symmetry": "Au (∥ c)", "relative_intensity": 0, "raman_active": false, "kinetic_energy": "O 100%", "motion": "stretches B–O symmetrically"}, {"frequency_cm-1": 781, "symmetry": "Bg", "relative_intensity": null, "raman_active": false, "kinetic_energy": "O 100%"}, {"frequency_cm-1": 783, "symmetry": "Bu", "relative_intensity": null, "raman_active": false, "kinetic_energy": "O 100%"}, {"frequency_cm-1": 783, "symmetry": "Ag", "relative_intensity": null, "raman_active": true, "kinetic_energy": "O 100%"}, {"frequency_cm-1": 963, "symmetry": "E1u (⊥ c)", "relative_intensity": 5, "raman_active": false, "kinetic_energy": "O 85%, B 15%", "motion": "stretches B–O"}, {"frequency_cm-1": 964, "symmetry": "E2g", "relative_intensity": null, "raman_active": true, "kinetic_energy": "O 85%", "motion": "stretches B–O"}, {"frequency_cm-1": 971, "symmetry": "E2u", "relative_intensity": null, "raman_active": false, "kinetic_energy": "O 85%, B 15%", "motion": "stretches B–O"}, {"frequency_cm-1": 973, "symmetry": "E1g", "relative_intensity": null, "raman_active": true, "kinetic_energy": "O 86%", "motion": "stretches B–O"}, {"frequency_cm-1": 976, "symmetry": "E1u (⊥ c)", "relative_intensity": 1, "raman_active": false, "kinetic_energy": "O 86%", "motion": "stretches B–O"}, {"frequency_cm-1": 977, "symmetry": "E2g", "relative_intensity": null, "raman_active": true, "kinetic_energy": "O 87%", "motion": "stretches B–O"}, {"frequency_cm-1": 1117, "symmetry": "Bu", "relative_intensity": null, "raman_active": false, "kinetic_energy": "B 51%, O 49%", "motion": "stretches B–O antisymmetrically"}, {"frequency_cm-1": 1117, "symmetry": "Ag", "relative_intensity": null, "raman_active": true, "kinetic_energy": "B 51%, O 49%", "motion": "stretches B–O antisymmetrically"}, {"frequency_cm-1": 1123, "symmetry": "Au (∥ c)", "relative_intensity": 0, "raman_active": false, "kinetic_energy": "B 52%, O 48%", "motion": "stretches B–O antisymmetrically"}, {"frequency_cm-1": 1123, "symmetry": "Bu", "relative_intensity": null, "raman_active": false, "kinetic_energy": "B 52%, O 48%", "motion": "stretches B–O antisymmetrically"}, {"frequency_cm-1": 1123, "symmetry": "Bg", "relative_intensity": null, "raman_active": false, "kinetic_energy": "B 52%, O 48%", "motion": "stretches B–O antisymmetrically"}, {"frequency_cm-1": 1123, "symmetry": "Ag", "relative_intensity": null, "raman_active": true, "kinetic_energy": "B 52%, O 48%", "motion": "stretches B–O antisymmetrically"}, {"frequency_cm-1": 1220, "symmetry": "E1u (⊥ c)", "relative_intensity": 4, "raman_active": false, "kinetic_energy": "B 66%, O 34%", "motion": "stretches B–O"}, {"frequency_cm-1": 1226, "symmetry": "E2g", "relative_intensity": null, "raman_active": true, "kinetic_energy": "B 67%, O 33%", "motion": "stretches B–O"}, {"frequency_cm-1": 1239, "symmetry": "E2u", "relative_intensity": null, "raman_active": false, "kinetic_energy": "B 65%, O 35%", "motion": "stretches B–O"}, {"frequency_cm-1": 1257, "symmetry": "E1g", "relative_intensity": null, "raman_active": true, "kinetic_energy": "B 67%, O 33%", "motion": "stretches B–O"}, {"frequency_cm-1": 1260, "symmetry": "E1u (⊥ c)", "relative_intensity": 96, "raman_active": false, "kinetic_energy": "B 66%, O 34%", "motion": "stretches B–O"}, {"frequency_cm-1": 1272, "symmetry": "E2g", "relative_intensity": null, "raman_active": true, "kinetic_energy": "B 67%, O 33%", "motion": "stretches B–O"}, {"frequency_cm-1": 1403, "symmetry": "E2g", "relative_intensity": null, "raman_active": true, "kinetic_energy": "B 72%, O 28%", "motion": "stretches B–O"}, {"frequency_cm-1": 1406, "symmetry": "E1g", "relative_intensity": null, "raman_active": true, "kinetic_energy": "B 72%, O 28%", "motion": "stretches B–O"}, {"frequency_cm-1": 1406, "symmetry": "E1u (⊥ c)", "relative_intensity": 100, "raman_active": false, "kinetic_energy": "B 72%, O 28%", "motion": "stretches B–O"}, {"frequency_cm-1": 1410, "symmetry": "E2u", "relative_intensity": null, "raman_active": false, "kinetic_energy": "B 73%, O 27%", "motion": "stretches B–O"}, {"frequency_cm-1": 1426, "symmetry": "E2g", "relative_intensity": null, "raman_active": true, "kinetic_energy": "B 72%, O 28%", "motion": "stretches B–O"}, {"frequency_cm-1": 1427, "symmetry": "E1u (⊥ c)", "relative_intensity": 4, "raman_active": false, "kinetic_energy": "B 72%, O 28%", "motion": "stretches B–O"}, {"frequency_cm-1": 1504, "symmetry": "Bu", "relative_intensity": null, "raman_active": false, "kinetic_energy": "B 75%, O 25%", "motion": "stretches B–O"}, {"frequency_cm-1": 1513, "symmetry": "Au (∥ c)", "relative_intensity": 0, "raman_active": false, "kinetic_energy": "B 76%, O 24%", "motion": "stretches B–O"}, {"frequency_cm-1": 1518, "symmetry": "Ag", "relative_intensity": null, "raman_active": true, "kinetic_energy": "B 75%, O 25%", "motion": "stretches B–O"}, {"frequency_cm-1": 1532, "symmetry": "Bg", "relative_intensity": null, "raman_active": false, "kinetic_energy": "B 74%, O 26%", "motion": "stretches B–O"}, {"frequency_cm-1": 1541, "symmetry": "Bu", "relative_intensity": null, "raman_active": false, "kinetic_energy": "B 75%, O 25%", "motion": "stretches B–O"}, {"frequency_cm-1": 1545, "symmetry": "Ag", "relative_intensity": null, "raman_active": true, "kinetic_energy": "B 74%, O 26%", "motion": "stretches B–O"}]}}, "ground_state": {"method": "r²SCAN", "program": "dft", "energy_above_hull_meV_per_atom": 8, "magnetic_order": "none"}, "notes_on_the_results": {"notes": ["The second strongest line, at 1260 cm⁻¹, is 96% as strong as the strongest, so a small error could make them change places. No line or strength counts as a value, since the structure is unstable.", "The Born charges, as means over directions and each element's atoms, are 2.71 for Ba, 3.89 for Y, 2.13 for B and −1.73 for O. A line's dipole needn't follow from the mean Born charges, since their principal values run from 0.92 to 3.17 for B and from −2.74 to −0.80 for O.", "An imaginary frequency means that in r²SCAN the crystal would distort along that vibration. Moving the atoms along the vibration at 38i cm⁻¹ would lower the space group to P6_3."]}, "run_times": {"this_property": ["r²SCAN DFPT Γ-point phonons, permittivity and Born charges with their ground state (62 atoms, 32 k-points, further k-points of its own for the field's response): 4.2 min on 16 vCPUs (AMD EPYC)."]}}